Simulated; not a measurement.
{"formula": "BaZn2Si2O7", "space_group": "Cmcm", "property": "point defect", "of": {"defect": "Al on Si's site"}, "method": {"name": "r²SCAN supercell at one k-point, searched from several starting structures in PBEsol, relaxed in VASP, given its energies by single points in our DFT code, corrected for its size, and set against HSE06's band edges", "program": "VASP 6.6.1 for the supercells' structures, with our DFT code for their energies, our DFT code for the band edges and the permittivity, and pydefect 0.10.1 for the correction", "known_error": "Twenty-four acceptors' levels were 0.26 eV from measured ones on average, and mostly too deep, and localised holes were up to 0.8 eV too deep; formation energies were 0.5 eV off for Schottky and Frenkel pairs, nearly all in halides, and a like calculation of neutral oxygen vacancies was 0.8 eV off. All those tests but the oxygen vacancies' had VASP's energies for the supercells, and not our DFT code's. The cells weren't relaxed again in our DFT code, which would usually change the energies only slightly. A capture's relaxation and emission peak are more sensitive to that."}, "notes": ["Charges from +1 to −1 were calculated, in a supercell of 72 atoms whose images lie 10.1 Å apart. There, at one mean-value k-point, away from Γ, VASP relaxed seven defect structures with PBEsol, and then, with r²SCAN, the best at each charge that the defect held. A relaxation stops, often at its first step in the second functional, once it is predicted to gain under 4 meV more in the first or 8 meV in the second, and that gain is counted. One that runs out of steps may have up to 50 meV left. The size correction (after Kumagai and Oba) uses a static permittivity of 8.1 to 10.4 by axis.", "The remaining notes are on the crystal's structure and ground state.", "The gap in r²SCAN is typically 20 to 30% too narrow, by our tests."], "caution": "Some of these results are doubtful; see the notes after them.", "values": {"host_band_gap_eV": 5.27, "stable_charges": [0, -1], "further_charges_may_be_stable": true, "transition_levels": [{"charges": "0/-1", "above_valence_band_eV": 1.72, "below_conduction_band_eV": 3.55, "kind": "hole localised at the defect"}], "formation_energy_with_fermi_level_at_valence_band_top_eV": {"+1": null, "0": 2.11, "-1": 3.83}, "formation_energy_with_fermi_level_in_mid_gap_eV": 1.2, "growth_for_these_energies": {"favours_the_defect": "most", "chemical_potentials_from_elements_at_0_K_eV": {"Al": -6.87, "Si": -7.03}, "in_equilibrium_with": ["O₂ gas at 1000 K and 1 bar", "solid Zn₂SiO₄ from the Materials Project", "solid Ba₂ZnSi₂O₇ from the Materials Project", "solid BaAl₂Si₂O₈ from the Materials Project"]}, "unpaired_electrons": {"0": 1, "-1": 0}, "capture_of_a_carrier": {"charge_before": 0, "captures": "electron", "zero_phonon_line_eV": 3.55, "relaxation_energy_eV": 1.2, "mean_phonon_energy_meV": 58, "huang_rhys_factor": 20.8, "classical_barrier_to_nonradiative_capture_eV": 1.16, "emission_peak_if_radiative_eV": 2.35, "emission_width_at_300_K_eV": 0.69}}, "structure": {"cell": {"a": 12.96, "b": 7.838, "c": 6.625}, "sites": [["Ba", "4c", 0, 0.2335, 0.25], ["Zn", "8e", 0.2747, 0, 0], ["Si", "8g", 0.1187, 0.7962, 0.25], ["O", "4c", 0, 0.881, 0.25], ["O", "8g", 0.1929, 0.9663, 0.25], ["O", "16h", 0.1317, 0.3104, 0.5445]], "relaxed_in": "r²SCAN", "starting_structure": "a calculated one from the Materials Project"}, "ground_state": {"method": "r²SCAN", "program": "our DFT code", "energy_above_hull_meV_per_atom": 0, "magnetic_order": "none"}, "notes_on_the_results": {"notes": ["Aligned by the mean electrostatic potential, HSE06's valence-band top lies 0.90 eV below r²SCAN's, and its conduction-band bottom 0.37 eV above r²SCAN's, whose gap is 4.00 eV with the supercell's settings. Unless it is said below, a deep level stays put while those edges move, so its depth changes by that edge's shift.", "The formation energies and levels are from single points in our DFT code with r²SCAN, at the same k-point, on the structures that VASP relaxed: the perfect cell's and the defect's at charges of +1, 0 and −1, and also as the trapped hole distorts it. The elements' energies are our DFT code's too, as the chemical potentials are. The structures, the spins, the orbitals that decide which states count and the relaxation that follows a capture are VASP's. So are r²SCAN's own gap and band edges above, and the energy by which the perfect crystal traps a carrier, which therefore compares only roughly with the energies here.", "At the level (0/−1) the hole is localised on a single O (one with 1 Al, 1 Ba and 1 Zn neighbours). Its energy is taken from the orbital that it empties, in the distorted cell with that orbital filled, since r²SCAN would spread it out, and moves with the valence-band top from r²SCAN to HSE06. It isn't known whether the defect can turn positive, since no starting structure put a second hole into the first one's distortion.", "At a charge of −1, it has 4 O at 1.72 to 1.78 Å, where Si had 4 O at 1.61 to 1.68 Å. At a charge of 0 the defect has the localised hole. 79% of its orbital is on one O, with 7% on another O nearby. The first O's bond to Al, of 1.72 Å, lengthens by 0.08 Å, its bond to Zn, of 1.88 Å, lengthens by 0.09 Å, and its bond to Ba, of 2.56 Å, lengthens by 0.25 Å.", "At a charge of +1 it or the atoms near it can rearrange, but the best such structure that was found didn't come out stable: it has 4 O at 1.68 to 1.78 Å, where Si had 4 O at 1.61 to 1.68 Å, and lies 0.3 Å off the site, and 2 O atoms have moved 0.7 to 0.8 Å off their sites.", "At a charge of 0 the defect can capture an electron from the conduction-band bottom, which frees 3.55 eV. The atoms then move, by 3.2 amu^½ Å in mass-weighted distance, and give 1.20 eV to phonons, so the emission peaks at 2.35 eV. Of that relaxation, 0.43 eV is the correction for the cell's size, mostly for the ions' polarisation beyond it. The motion and its forces are only those within the cell. By the forces that set off that motion, the phonons' mean energy is 58 meV, and so the Huang–Rhys factor is 21. That makes the band 0.62 eV wide at half its height in the cold, and 0.69 eV at 300 K. The two states' parabolas cross 1.2 eV up, which is the classical barrier to capture without light. Any error in HSE06's gap passes into these energies. Stiff modes rule the phonons' mean energy, so the Huang–Rhys factor is a lower bound. In our tests in GaN, this method's emission peaks were 0.15 to 0.9 eV too low.", "By this method a hole also traps itself in the perfect crystal, by 0.54 eV, so no more than the rest of its depth binds it to the defect.", "O₂ is taken as no richer than at 1000 K and 1 bar, and all else is at 0 K. With the Fermi level less than 1.44 eV below the conduction-band bottom its energy is below zero, so it would form until it had pushed the Fermi level back.", "Only the nearest neighbours are listed, so longer bonds may be left out. HSE06 often makes so wide a gap too narrow, by a few tenths of an eV or, in the widest, by over 2 eV, so levels may lie further from one edge or both than is given, and one just inside the true gap may be missed. The edges' error also passes into the formation energies of charged states, and of those with a shallow or localised carrier.", "With two or more holes, this defect may have a lower structure than the search found, since two O atoms can then bond, and not every pair was tried. So the values that this is likeliest to change aren't given, and the others are for the structures that were found.", "The remaining notes are on the crystal's structure and ground state.", "The crystal's relaxation began in space group Cmc2_1 with 24 atoms in the primitive cell, and ended within 0.03 Å of the higher symmetry of space group Cmcm."]}, "run_times": {"this_property": ["Our DFT code, r²SCAN single point, 6 runs: from 12 s (24 atoms, 36 k-points) to 51 s (72 atoms, 1 k-point) on 4 vCPUs, summing to 3.1 min.", "Our DFT code, HSE06 single point with band energies (24 atoms, 3×3×3 k-mesh, bands at 1 k-point): 62 s on 16 vCPUs (AMD EPYC).", "Our DFT code, r²SCAN single point with band energies, 2 runs (24 atoms, 64 k-points): 19 s (bands at 4 k-points) and 45 s (bands at 13 k-points) on 4 vCPUs.", "Our DFT code, r²SCAN DFPT Γ-point phonons, permittivity and Born charges with their ground state (24 atoms, 36 k-points, further k-points of its own for the field's response): 44 s on 16 vCPUs (AMD EPYC).", "pydefect, finite-size charge corrections, 13 runs: 2 to 5 s each on 4 vCPUs, summing to 42 s.", "Its runs, timed or not, include those on the perfect crystal, and any on an element, but not those behind its hull of competing phases."]}}